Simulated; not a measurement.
{"formula": "Ag2CdSnSe2S2", "space_group": "Fmm2", "property": "electric field gradients and quadrupole couplings", "method": {"name": "r²SCAN+rVV10", "program": "dft", "known_error": "In our tests on 74 crystals, 83 quadrupole couplings of various elements lay typically 10% from the measured ones, and within 25% four times in five, though small ones can be far off."}, "notes": ["The gradients are for atoms at rest. Vzz is the tensor's principal value of largest size. A coupling is the size of eQVzz/h, for the isotope's tabulated quadrupole moment Q (Stone, IAEA, INDC(NDS)-0833, 2021).", "Spin–orbit coupling is left out, which can move the gradients at and beside Sn. In our tests it moved some heavy elements' by next to nothing, and Bi's in Bi₂Se₃ by over half.", "The remaining notes are on the crystal's structure and ground state.", "The ground state's two gaps alone don't show whether spin–orbit coupling has inverted the bands.", "r²SCAN+rVV10 puts Cu's and Ag's filled d levels too high, so such a compound's gap is typically 0.6 to 1.1 eV too narrow, and can close."], "structure": {"cell": {"a": 8.15, "b": 8.374, "c": 12.09}, "sites": [["Ag", "8b", 0.25, 0.25, 0], ["Cd", "4a", 0, 0, 0.2307], ["Sn", "4a", 0, 0, 0.7364], ["Se", "8c", 0, 0.2444, 0.8605], ["S", "8d", 0.2376, 0, 0.6143]], "relaxed_in": "r²SCAN+rVV10", "starting_structure": "a calculated one from the Open Quantum Materials Database"}, "values": {"sites": {"Ag": {"Vzz_1e21_V_per_m2": 4.64, "asymmetry": 0.37}, "Cd": {"Vzz_1e21_V_per_m2": 3.83, "asymmetry": 0.62}, "Sn": {"Vzz_1e21_V_per_m2": -1.1, "asymmetry": 0.06}, "Se": {"Vzz_1e21_V_per_m2": 27.6, "asymmetry": 0.61}, "S": {"Vzz_1e21_V_per_m2": 10.6, "asymmetry": 0.27, "Vzz_axis": "towards a neighbouring Sn", "isotope": "33S", "quadrupole_coupling_size_MHz": 17.8, "highest_NQR_line_MHz": 9.0}}}, "ground_state": {"method": "r²SCAN+rVV10", "program": "dft", "energy_above_hull_meV_per_atom": 24, "magnetic_order": "none"}, "notes_on_the_results": {"notes": ["By Löwdin's projections, S's p orbital along the axis of Vzz holds 1.41 electrons, and the two across it 1.74 each on average. These counts move charge from anions to cations, so they compare only between sites with like neighbours, and to about 0.03 electron. They can explain a change of tens of percent in a gradient, but no smaller one."]}, "run_times": {"this_property": ["r²SCAN+rVV10 single point with electric field gradients (8 atoms, 180 k-points): 29 s on 4 vCPUs (AMD EPYC).", "r²SCAN+rVV10 single point (8 atoms, 180 k-points): 18 s on 4 vCPUs (AMD EPYC).", "Together these used 3.1 vCPU-minutes."]}}